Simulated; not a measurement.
{"formula": "Mg2Fe3Ge4", "space_group": "Fmmm", "property": "plasma frequency and Fermi velocity", "method": {"name": "r²SCAN", "program": "The DFT code and BoltzTraP2 26.3.1", "known_error": "In our tests on 28 metals, its plasma frequencies missed the measured ones by 13% in the median and were mostly too high, most of all in the magnets Fe and FeSn, at 1.7 and 2.6 times the measured."}, "notes": ["BoltzTraP2 interpolated the bands from 2376 irreducible k-points. The sums over the Fermi surface are at 300 K, without spin–orbit coupling. The plasma frequency is Drude's, unscreened. All electrons are taken to have one mean free path λ, which isn't calculated. Correlations that make electrons heavier are left out.", "These are the figures of the magnetic order that is given, and can change much with that order.", "The remaining notes are on the crystal's structure and ground state.", "r²SCAN puts the magnetic metals Cr, Fe and Co too low in energy beside many of their compounds, so one that has been made can seem unstable, most of all where that element is among its competing phases.", "r²SCAN can give a metal moments that are too large, or that the real one lacks, and can choose the wrong order."], "structure": {"cell": {"a": 5.29, "b": 8.882, "c": 12.047}, "sites": [["Mg", "8i", 0, 0, 0.3788], ["Fe", "4a", 0, 0, 0], ["Fe", "8e", 0.25, 0.25, 0], ["Ge", "16m", 0, 0.1725, 0.1599]], "relaxed_in": "r²SCAN", "starting_structure": "a calculated one from the Alexandria database"}, "values": {"plasma_frequency_eV": 2.42, "rms_fermi_velocity_1e5_m_per_s": 2.69, "resistivity_times_mean_free_path_1e-16_ohm_m2": 26.4, "lowest_plasma_frequency_eV": 1.47, "highest_plasma_frequency_eV": 3.01, "resistivity_times_mean_free_path_along_best_axis_1e-16_ohm_m2": 18.9, "resistivity_times_mean_free_path_along_worst_axis_1e-16_ohm_m2": 53.2}, "ground_state": {"method": "r²SCAN", "program": "dft", "energy_above_hull_meV_per_atom": 153, "magnetic_order": "antiferromagnetic"}, "notes_on_the_results": {"notes": ["The plasma frequency is 3.01 eV along b, 2.51 along a and 1.47 along c, with a root mean square of 2.42. On their own k-mesh, these sums have 0.49 states per eV and atom at the Fermi level.", "The resistivity times λ is 18.9 × 10⁻¹⁶ Ω m² along b, 23.7 along a and 53.2 along c, with a harmonic mean of 26.4."]}, "run_times": {"this_property": ["r²SCAN single point with band energies, 14 runs (18 atoms, 336 k-points, spin-polarised): from 36 s (bands at 60 k-points) to 2.1 min (bands at 476 k-points) on 16 vCPUs (AMD EPYC), summing to 22 min.", "BoltzTraP2, band interpolation and Boltzmann transport, 5 runs (18 atoms): from 3 s (14 bands, 60 irreducible k-points) to 31 s (16 bands, 2,376 irreducible k-points) on 4 vCPUs, summing to 51 s.", "Together these used 5.8 vCPU-hours."]}}